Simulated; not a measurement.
{"formula": "PdRhGeO6", "space_group": "P4_2nm", "property": "Bader charges", "method": {"name": "r²SCAN, with Bader's analysis of the density", "program": "our DFT code", "known_error": "In our tests on over 100 crystals, our DFT code's and VASP's mean charges of an element differed by 0.01 e in the median, and by about 0.3 e at most, in perchlorates, where our DFT code's match a calculation with all the electrons."}, "notes": ["A Bader charge is not an oxidation state: in a salt it's usually smaller, and in an alloy it also counts how the atoms share the space.", "Our own script averages the atoms' charges, and gives any maximum of the density on a bond between two like atoms of a non-metal or metalloid to those atoms.", "The remaining notes are on the crystal's structure and ground state.", "r²SCAN can choose the wrong magnetic order, or give one to a crystal that really has none."], "caution": "The crystal's structure or ground state is in some doubt; see the notes after the results.", "structure": {"cell": {"a": 4.471, "c": 9.109}, "sites": [["Pd", "2a", 0, 0, 0], ["Rh", "2a", 0, 0, 0.3344], ["Ge", "2a", 0, 0, 0.6661], ["O", "4c", 0.1887, 0.1887, 0.5062], ["O", "4c", 0.1928, 0.1928, 0.827], ["O", "4c", 0.2014, 0.2014, 0.168]], "relaxed_in": "r²SCAN", "starting_structure": "a calculated one from the Alexandria database"}, "values": {"mean_charges_e": {"Pd": 1.6, "Rh": 1.74, "Ge": 2.56, "O": -0.98}, "mean_basin_volumes_Å3": {"Pd": 10.7, "Rh": 10.6, "Ge": 6.2, "O": 10.6}}, "ground_state": {"method": "r²SCAN", "program": "our DFT code", "energy_above_hull_meV_per_atom": 39, "magnetic_order": "ferromagnetic"}, "notes_on_the_results": {"notes": ["The remaining notes are on the crystal's structure and ground state.", "Without a U, the gap in r²SCAN of a compound with moments on an open d shell can be several times too narrow.", "The ground state leaves out spin–orbit coupling, which is strong on Rh, and can change or remove the moments, and with them the order and any gap."]}, "run_times": {"this_property": ["Our DFT code, r²SCAN single point with Bader charges (18 atoms, 288 k-points, spin-polarised): 52 s on 16 vCPUs (Intel Xeon)."]}}